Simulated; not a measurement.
{"formula": "V3Mo(PO4)6", "space_group": "P1", "property": "magnetic ordering temperature, exchange couplings and magnons", "method": {"name": "r²SCAN+U (U = 1 eV on V and 2.7 eV on Mo) fit to collinear orders' energies, with a classical Monte Carlo", "program": "The DFT code and UppASD 6.0.2", "known_error": "On oxides and fluorides with a U it was mostly too low, and came within a quarter of the measured ordering temperature for 7 of 9 in our first test but only 1 of 11 in a second, where it gave 0.1 to 2 times the measured one, and it was far too high for a ferromagnetic iodide."}, "notes": ["The couplings are from the energies of collinear orders, with the relaxed crystal held. 28 runs were made, in cells of up to 68 atoms. The k-meshes have 24 to 48 points.", "The Curie–Weiss temperature is much rougher than an ordering temperature, and can have the wrong sign where couplings compete.", "A coupling's neighbours are the number of such pairs that an atom of its first site has, on average.", "With a U the couplings and magnons may still be too strong. Classical spins order too low, which can hide that in the temperature.", "An element's sites are numbered as they come in the structure.", "The remaining notes are on the crystal's structure and ground state.", "The gap in r²SCAN+U may be too narrow, but a U on Mo or W can also open a gap in a crystal that is really a metal.", "r²SCAN+U can choose the wrong magnetic order, or give one to a crystal that really has none.", "A U can give moments to a compound with one d electron that really has none, as it does the metal SrVO₃, and VO₂, whose ions really pair.", "With a U, an order of the d orbitals can distort a crystal far more than it really does."], "caution": "The crystal's structure or ground state is in some doubt; see the notes after the results.", "values": {"curie_temperature_K": 25, "mean_field_temperature_K": 37, "curie_weiss_temperature_K": 35, "model_keeps_the_order": true, "magnon_bandwidth_meV": 24, "spin_wave_stiffness_meV_Å2": 70, "exchange_stiffness_pJ_per_m": 0.19, "mean_spins_with_what_they_induce_μB": {"Mo": 2.0, "V1": 1.0}, "chief_couplings": [{"pair": "Mo–V1", "distance_Å": 4.87, "neighbours": 1, "J_meV": 2.07}, {"pair": "Mo–V1", "distance_Å": 4.96, "neighbours": 1, "J_meV": 3.0}, {"pair": "Mo–V1", "distance_Å": 4.99, "neighbours": 1, "J_meV": 1.95}, {"pair": "Mo–V1", "distance_Å": 6.17, "neighbours": 1, "J_meV": 0.14}, {"pair": "Mo–Mo", "distance_Å": 8.34, "neighbours": 2, "J_meV": 0.24}, {"pair": "Mo–Mo", "distance_Å": 8.37, "neighbours": 2, "J_meV": 0.37}, {"pair": "Mo–Mo", "distance_Å": 8.37, "neighbours": 2, "J_meV": 0.28}, {"pair": "Mo–Mo", "distance_Å": 8.7, "neighbours": 2, "J_meV": 0.77}, {"pair": "Mo–Mo", "distance_Å": 8.7, "neighbours": 2, "J_meV": 0.38}, {"pair": "V1–V1", "distance_Å": 8.37, "neighbours": 2, "J_meV": -0.16}, {"pair": "V1–V1", "distance_Å": 8.37, "neighbours": 2, "J_meV": 0.15}, {"pair": "V1–V1", "distance_Å": 8.7, "neighbours": 2, "J_meV": 0.2}]}, "structure": {"cell": {"a": 8.342, "b": 8.363, "c": 8.672, "alpha": 90.19, "beta": 118.56, "gamma": 119.85}, "sites": [["V", "1a", 0, 0, 0], ["V", "1a", 0.006, 0.5035, 0.5094], ["V", "1a", 0.5623, 0.7744, 0.3469], ["Mo", "1a", 0.5726, 0.2789, 0.8537], ["P", "1a", 0.0565, 0.881, 0.6749], ["P", "1a", 0.0698, 0.6706, 0.1798], ["P", "1a", 0.5015, 0.3881, 0.1816], ["P", "1a", 0.5022, 0.6181, 0.678], ["P", "1a", 0.7803, 0.1027, 0.1784], ["P", "1a", 0.8012, 0.1719, 0.6821], ["O", "1a", 0.0195, 0.8215, 0.1393], ["O", "1a", 0.0375, 0.8873, 0.8419], ["O", "1a", 0.0857, 0.6389, 0.3606], ["O", "1a", 0.1029, 0.7251, 0.6626], ["O", "1a", 0.2353, 0.0732, 0.6882], ["O", "1a", 0.2782, 0.5453, 0.6534], ["O", "1a", 0.2997, 0.7477, 0.2128], ["O", "1a", 0.3168, 0.1913, 0.1592], ["O", "1a", 0.4565, 0.5435, 0.1999], ["O", "1a", 0.4736, 0.6408, 0.4931], ["O", "1a", 0.5257, 0.392, 0.0184], ["O", "1a", 0.5477, 0.4622, 0.7144], ["O", "1a", 0.6019, 0.1089, 0.011], ["O", "1a", 0.6199, 0.156, 0.7001], ["O", "1a", 0.6572, 0.9071, 0.2074], ["O", "1a", 0.6779, 0.8093, 0.8329], ["O", "1a", 0.684, 0.0086, 0.509], ["O", "1a", 0.7201, 0.4469, 0.3594], ["O", "1a", 0.8356, 0.8089, 0.4953], ["O", "1a", 0.908, 0.2696, 0.3509], ["O", "1a", 0.9078, 0.4789, 0.0248], ["O", "1a", 0.9197, 0.3662, 0.6498], ["O", "1a", 0.945, 0.1049, 0.1426], ["O", "1a", 0.9777, 0.1701, 0.8529]], "relaxed_in": "r²SCAN+U (U = 1 eV on V and 2.7 eV on Mo)", "starting_structure": "a guess, made by putting other elements into a known structure and scaling its cell"}, "ground_state": {"method": "r²SCAN+U", "program": "dft", "energy_above_hull_meV_per_atom": 29, "magnetic_order": "ferromagnetic"}, "notes_on_the_results": {"notes": ["They are fitted to E = −Σ J e·e over pairs of unit vectors, so a positive J favours parallel spins. There are 16 couplings, out to 8.7 Å, which take in those of longer bonds. Of the couplings, 4 are too small to tell from none, and taken as none. The fit misses the energies by 0.08 meV per spin, where those energies span 8.4 meV per spin.", "All of one atom's couplings add up to: Mo +11.3, V1 +7.53 meV.", "In the model this order is stable against every small turn, so no spiral, canting or other order lies lower.", "The magnons are from linear spin-wave theory without anisotropy. Their stiffness is the geometric mean of three principal values that run from 44 to 91 meV Å².", "With the same couplings, quantum spins that all had one S would have mean-field and Curie–Weiss temperatures (S + 1)/S times as large as these classical ones. But the model's moments differ in size, and if the real spins do too, no such factor holds.", "The remaining notes are on the crystal's structure and ground state.", "The crystal's relaxation began in space group R3 with 34 atoms in the primitive cell, and didn't keep that symmetry.", "Started from a learned potential's guess instead, DFT relaxes the crystal into another form, with space group P1 and 13.03 Å³ per atom, which is 12 meV per atom lower, and which the energy above the hull doesn't count."]}, "run_times": {"this_property": ["r²SCAN+U single point, 28 runs (spin-polarised): from 44 s to 2.1 min (both of those: 68 atoms, 24 k-points) on 16 vCPUs (AMD EPYC), summing to 41 min.", "UppASD, classical Heisenberg Monte Carlo temperature scan with the model's ground state and spin waves (2 spins and 12 couplings per cell, supercells of some thousands of spins): 30 s on 16 vCPUs (AMD EPYC).", "Together these used 11 vCPU-hours."]}}